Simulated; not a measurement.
{"formula": "TlPbCrCl6", "space_group": "P312", "property": "electric field gradients and quadrupole couplings", "method": {"name": "r²SCAN+U+rVV10 (U = 1 eV on Cr)", "program": "dft", "known_error": "In our tests on 74 crystals, none a known magnet or with a U, 83 quadrupole couplings lay typically 10% from the measured ones, but small ones can be far off, and in four salts with nearly degenerate d orbitals Fe's Mössbauer splittings were mostly 1.6 to 3 times too large."}, "notes": ["The gradients are for atoms at rest. Vzz is the tensor's principal value of largest size. A coupling is the size of eQVzz/h, for the isotope's tabulated quadrupole moment Q (Stone, IAEA, INDC(NDS)-0833, 2021).", "Spin–orbit coupling is left out, which can move the gradients at and beside Tl and Pb. In our tests it moved some heavy elements' by next to nothing, and Bi's in Bi₂Se₃ by over half.", "We haven't compared a gradient at Tl and Pb with measurement, so the known error doesn't cover it.", "The gradients are those of the magnetic state, whose order, uneven filling of the orbitals or slight distortion can give a site a gradient or an asymmetry that the structure's symmetry forbids. Where it makes a site's atoms differ, the largest is given. An NQR line leaves out the hyperfine field of that order, which would split it.", "The remaining notes are on the crystal's structure and ground state.", "In our tests on five chlorides and bromides, the gap in r²SCAN with a U was up to 1.5 eV too narrow.", "r²SCAN+U+rVV10 can choose the wrong magnetic order, or give one to a crystal that really has none."], "caution": "Some of these results are doubtful; see the notes after them.", "values": {"sites": {"Tl": {"Vzz_1e21_V_per_m2": -1.44, "asymmetry": 0.0}, "Pb": {"Vzz_1e21_V_per_m2": 11.0, "asymmetry": 0.01}, "Cr": {"Vzz_1e21_V_per_m2": 0.026, "asymmetry": 0.2, "isotope": "53Cr", "quadrupole_coupling_size_MHz": 0.093, "highest_NQR_line_MHz": 0.047}, "Cl": {"Vzz_1e21_V_per_m2": 10.4, "asymmetry": 0.82, "Vzz_axis": "towards a neighbouring Cr", "isotope": "35Cl", "quadrupole_coupling_size_MHz": 20.6, "highest_NQR_line_MHz": 11.4}}}, "structure": {"cell": {"a": 6.957, "c": 6.369}, "sites": [["Tl", "1a", 0, 0, 0], ["Pb", "1d", "1/3", "2/3", 0.5], ["Cr", "1f", "2/3", "1/3", 0.5], ["Cl", "6l", 0.3951, 0.0551, 0.7193]], "relaxed_in": "r²SCAN+U+rVV10 (U = 1 eV on Cr)", "starting_structure": "a calculated one from the Alexandria database"}, "ground_state": {"method": "r²SCAN+U+rVV10", "program": "dft", "energy_above_hull_meV_per_atom": 78, "magnetic_order": "antiferromagnetic"}, "notes_on_the_results": {"notes": ["By Löwdin's projections, Cl's p orbital along the axis of Vzz holds 1.71 electrons, and the two across it 1.87 each on average. These counts move charge from anions to cations, so they compare only between sites with like neighbours, and to about 0.03 electron. In our tests an imbalance of under 0.2 electron followed the gradient poorly.", "Where the asymmetry is near 1, Vzz's sign and axis say little."]}, "run_times": {"this_property": ["r²SCAN+U+rVV10 single point with electric field gradients (18 atoms, 96 k-points, spin-polarised): 39 s on 16 vCPUs (AMD EPYC).", "r²SCAN+U+rVV10 single point (18 atoms, 96 k-points, spin-polarised): 35 s on 16 vCPUs (AMD EPYC).", "Together these used 20 vCPU-minutes."]}}